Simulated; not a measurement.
{"formula": "RbCuCl2", "space_group": "R-3m", "property": "refractive index and optical absorption", "method": {"name": "r²SCAN+rVV10 by independent particles, moved to HSE06's gap, without excitons, local fields, phonons or spin–orbit coupling", "program": "dft", "known_error": "In our tests on 54 crystals with direct gaps over 1.2 eV, it missed the refractive index measured below the gap by 3% on average, while Abbe numbers were about a quarter too high, and absorption near the edge was often only half the measured."}, "notes": ["The onsets rest on HSE06's gap, which is too narrow in such halides, and leave out excitons, which lower a real edge and so take back part of that error. In our tests on five, that gap lay from 1.5 eV under the measured edge of absorption to 0.3 above it.", "The remaining notes are on the crystal's structure and ground state.", "r²SCAN binds monovalent Cu in halides too weakly against divalent Cu and the metal, by 0.3 to 0.5 eV for each Cu atom in our tests against measurement. So it makes the real CuCl, CuBr and CuI unstable, and halides with less Cu too stable.", "r²SCAN+rVV10 puts Cu's and Ag's filled d levels too high, so such a compound's gap is typically 1 to 2 eV too narrow, and can close."], "caution": "Some of these results are doubtful; see the notes after them.", "values": {"refractive_index_at_long_wavelengths": 1.5, "electronic_permittivity": 2.25, "refractive_index_at_589_nm": 1.52, "refractive_index_at_589_nm_by_polarisation": {"across c": 1.49, "along c": 1.57}, "birefringence_at_long_wavelengths": 0.079, "birefringence_at_589_nm": 0.082, "abbe_number": 39, "onset_of_direct_absorption_at_1_per_μm_eV": 5.58, "onset_above_band_gap_eV": 0.76, "onset_of_direct_absorption_at_10_per_μm_eV": 5.97, "direct_absorption_at_589_nm_per_μm": 0, "efficiency_of_an_ideal_solar_cell_0.5_μm_thick_by_direct_absorption_percent": 0.0}, "structure": {"cell": {"a": 4.999, "c": 21.493}, "sites": [["Rb", "3a", 0, 0, 0], ["Cu", "3b", 0, 0, 0.5], ["Cl", "6c", 0, 0, 0.4029]], "relaxed_in": "r²SCAN+rVV10", "starting_structure": "a calculated one from the Alexandria database"}, "ground_state": {"method": "r²SCAN+rVV10", "program": "dft", "energy_above_hull_meV_per_atom": 127, "magnetic_order": "none"}, "notes_on_the_results": {"notes": ["Every transition is moved up by 1.58 eV, which makes the least direct gap 5.07 eV, as in HSE06. The band gap in HSE06 is 4.82 eV, and without phonons nothing is absorbed between the two.", "The transition across r²SCAN+rVV10's least direct gap, at Γ, is forbidden or nearly so: its Kane energy 2|p|²/m is under 0.01 eV. The first transition at that point whose mean Kane energy is 1 eV or more lies 2.18 eV higher.", "Direct absorption that is under 1 per μm, but can still matter in a thick piece, begins at the least direct gap of 5.07 eV.", "Some polarisation reaches 1 per μm at 5.52 eV, and at 5.73 eV all of them do, a spread of 0.21 eV. By axis, it is first reached at 5.52 eV across c and 5.73 eV along c.", "Up to 12 eV, the mean ε₂, smoothed by 0.1 eV, has peaks of 2.2 at 6.3 eV, 2.4 at 8.7 eV, 2.3 at 10.3 eV and 1.9 at 11.4 eV.", "Spin–orbit coupling, which is left out, narrows the band gap by 0.08 eV, and may move the onsets by as much."]}, "run_times": {"this_property": ["HSE06 single point (4 atoms, 32 k-points): 6 s on 16 vCPUs (AMD EPYC).", "r²SCAN+rVV10 single point with independent-particle optics (4 atoms, 108 k-points, 48 bands, k·p interpolation between the k-points): 24 s on 4 vCPUs (AMD EPYC).", "r²SCAN+rVV10 single point with independent-particle optics (4 atoms, 108 k-points, 1 k-point for the optics, 11 empty bands): 16 s on 4 vCPUs (AMD EPYC).", "Together these used 4.3 vCPU-minutes."]}}